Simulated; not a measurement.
{"formula": "C16H20CoO10", "space_group": "P-1", "property": "phonon spectrum", "method": {"name": "harmonic phonons by finite displacements in r²SCAN+rVV10", "program": "Our DFT code for the forces and phonopy 4.13 for the interpolation, with our own scripts for the force constants and sums", "known_error": "In our tests of r²SCAN, 11 of 136 crystals with a measured structure had an imaginary mode, and in 7 crystals whose lowest mode was at 20i to 73i cm⁻¹, VASP's lay within 9 cm⁻¹ of it."}, "notes": ["The force constants are from frozen waves at 8 distinct wavevectors, on a superlattice that is at least 9 Å across.", "The LO–TO splitting is from Born charges and ε∞ found by perturbation theory in our DFT code with PBEsol+U, on the crystal as relaxed in PBEsol+U, with a U of 3.32 eV on Co, so the longitudinal modes and the highest frequency are less sure than the rest.", "The optical frequencies at Γ are without the shift of the longitudinal modes.", "The zone's boundary is listed only where a wave doubles the cell.", "The dispersion's lines are in the reciprocal axes of the conventional cell, and run from Γ up to the wave that doubles the primitive cell. A point with * is interpolated, which is least sure for the lowest branches, and can make a real mode imaginary. At ζ = 0 the longitudinal modes have their shift for that direction. On a superlattice under 10 Å across, a low mode with * can be off by half or more, as one was in our test of HfVGe. Only the lowest and the highest modes are listed, and … stands for the rest.", "A negative frequency is an imaginary one.", "Wavevectors q are in the reciprocal axes of the conventional cell.", "The remaining notes are on the crystal's structure and ground state.", "Without a U, the gap in r²SCAN+rVV10 of a compound with moments on an open d shell can be several times too narrow.", "r²SCAN+rVV10 can choose the wrong magnetic order, or give one to a crystal that really has none."], "caution": "Some of these results are doubtful; see the notes after them.", "structure": {"cell": {"a": 4.84, "b": 5.475, "c": 15.139, "alpha": 86.7, "beta": 82.87, "gamma": 85.51}, "sites": [["Co", "1a", 0, 0, 0], ["H", "2i", 0.0603, 0.6721, 0.4033], ["H", "2i", 0.0851, 0.3072, 0.3026], ["H", "2i", 0.2561, 0.6297, 0.9418], ["H", "2i", 0.2272, 0.2783, 0.7182], ["H", "2i", 0.2418, 0.292, 0.8742], ["H", "2i", 0.2833, 0.6296, 0.5026], ["H", "2i", 0.3471, 0.4584, 0.2311], ["H", "2i", 0.442, 0.7095, 1.0144], ["H", "2i", 0.4682, 0.064, 0.8813], ["H", "2i", 0.4342, 0.4199, 0.3764], ["C", "2i", 0.0766, 0.1626, 0.6009], ["C", "2i", 0.0858, 0.9844, 0.5373], ["C", "2i", 0.0789, 0.2635, 0.1636], ["C", "2i", 0.2395, 0.1369, 0.6702], ["C", "2i", 0.2356, 0.29, 0.2428], ["C", "2i", 0.2672, 0.7761, 0.5484], ["C", "2i", 0.4208, 0.9282, 0.6788], ["C", "2i", 0.4322, 0.7465, 0.6176], ["O", "2i", 0.1375, 0.5972, 0.8412], ["O", "2i", 0.1791, 0.1054, 0.1084], ["O", "2i", 0.2536, 0.6776, 0.0039], ["O", "2i", 0.316, 0.1632, 0.9141], ["O", "2i", 0.4258, 0.0822, 0.2517]], "relaxed_in": "r²SCAN+rVV10", "starting_structure": "a measured one from the Crystallography Open Database"}, "values": {"has_imaginary_modes": true, "most_imaginary_frequency_cm-1": -42, "most_imaginary_at": "q = (1/2, 1/2, 1/2)", "highest_frequency_cm-1": 3593, "optical_frequencies_at_gamma_cm-1": [44, 60, 68, 84, 108, 110, 114, 129, 132, 133, 142, 145, 167, 168, 185, 187, 196, 199, 204, 219, 221, 234, 240, 240, 244, 268, 276, 290, 301, 330, 341, 346, 384, 385, 400, 404, 417, 421, 439, 462, 481, 499, 504, 533, 544, 544, 558, 571, 587, 615, 619, 645, 661, 677, 683, 690, 703, 723, 732, 737, 752, 802, 807, 816, 822, 847, 850, 858, 877, 897, 931, 931, 936, 955, 967, 978, 979, 1009, 1014, 1027, 1029, 1029, 1039, 1074, 1076, 1137, 1160, 1188, 1217, 1243, 1244, 1265, 1294, 1299, 1311, 1327, 1344, 1348, 1360, 1365, 1432, 1445, 1445, 1453, 1461, 1469, 1524, 1543, 1548, 1561, 1589, 1591, 1596, 1611, 1616, 1616, 1636, 1644, 2983, 2984, 3061, 3061, 3152, 3152, 3174, 3177, 3190, 3191, 3203, 3205, 3281, 3286, 3444, 3445, 3503, 3504, 3556, 3569], "highest_longitudinal_frequency_at_gamma_cm-1": 3588, "frequencies_at_zone_boundary_cm-1": {"q = (1/2, 1/2, 1/2)": [-42, 60, 64, 80, 82, 88, 105, 113, 114, 114, 123, 130, 133, 146, 152, 158, 166, 170, 171, 186, 191, 206, 210, 219, 233, 236, 239, 249, 253, 278, 297, 302, 327, 341, 349, 358, 389, 401, 405, 412, 420, 421, 453, 459, 519, 522, 532, 540, 549, 558, 582, 593, 614, 618, 645, 664, 682, 709, 727, 730, 736, 741, 749, 761, 772, 789, 803, 807, 840, 853, 857, 877, 883, 934, 936, 938, 959, 963, 964, 981, 1013, 1017, 1027, 1029, 1030, 1040, 1075, 1077, 1142, 1163, 1185, 1216, 1244, 1244, 1264, 1283, 1299, 1313, 1326, 1348, 1351, 1362, 1364, 1430, 1438, 1444, 1454, 1464, 1470, 1520, 1551, 1559, 1560, 1596, 1596, 1604, 1609, 1612, 1615, 1634, 1643, 2983, 2984, 3061, 3061, 3152, 3152, 3174, 3178, 3190, 3194, 3203, 3205, 3277, 3284, 3445, 3446, 3503, 3505, 3569, 3574], "q = (1/2, 1/2, 0)": [-42, 54, 66, 67, 88, 89, 101, 106, 115, 118, 125, 128, 131, 150, 156, 159, 168, 177, 180, 189, 191, 195, 213, 217, 231, 233, 240, 242, 261, 262, 297, 319, 322, 339, 346, 368, 389, 401, 404, 405, 419, 421, 452, 464, 516, 522, 530, 543, 549, 555, 588, 590, 613, 618, 645, 664, 681, 712, 725, 728, 740, 741, 750, 758, 772, 789, 803, 807, 840, 855, 857, 874, 885, 935, 935, 938, 958, 963, 964, 981, 1012, 1017, 1027, 1029, 1030, 1040, 1075, 1078, 1142, 1163, 1185, 1216, 1244, 1244, 1264, 1283, 1299, 1313, 1326, 1348, 1351, 1362, 1364, 1431, 1437, 1445, 1454, 1465, 1470, 1520, 1553, 1555, 1563, 1596, 1597, 1604, 1610, 1611, 1615, 1634, 1643, 2983, 2984, 3061, 3061, 3152, 3152, 3174, 3178, 3190, 3194, 3203, 3205, 3276, 3284, 3446, 3446, 3503, 3505, 3569, 3574], "q = (0, 1/2, 0)": [-27, 43, 46, 66, 75, 76, 88, 90, 99, 113, 116, 126, 137, 152, 162, 174, 175, 179, 179, 202, 202, 205, 217, 225, 229, 236, 238, 250, 266, 266, 282, 309, 326, 340, 363, 372, 399, 405, 407, 412, 419, 425, 461, 471, 492, 512, 517, 541, 544, 551, 585, 611, 616, 642, 645, 659, 682, 705, 705, 729, 731, 742, 744, 789, 795, 798, 799, 808, 831, 854, 854, 877, 899, 938, 938, 946, 952, 966, 967, 980, 1011, 1015, 1028, 1029, 1032, 1040, 1076, 1077, 1134, 1158, 1197, 1219, 1244, 1245, 1265, 1284, 1298, 1315, 1327, 1346, 1348, 1363, 1366, 1432, 1436, 1442, 1453, 1461, 1465, 1520, 1547, 1549, 1554, 1568, 1569, 1598, 1610, 1634, 1642, 1649, 1653, 2984, 2984, 3061, 3061, 3152, 3152, 3175, 3178, 3191, 3192, 3204, 3204, 3280, 3282, 3436, 3437, 3521, 3530, 3562, 3563], "q = (0, 1/2, 1/2)": [-25, 44, 56, 66, 69, 76, 79, 92, 105, 118, 121, 122, 129, 149, 163, 169, 171, 184, 186, 198, 204, 210, 217, 219, 231, 236, 244, 246, 253, 266, 298, 308, 319, 346, 356, 372, 400, 407, 407, 409, 420, 427, 458, 476, 492, 511, 517, 540, 545, 550, 586, 609, 617, 642, 645, 659, 687, 703, 712, 715, 730, 742, 752, 786, 796, 798, 800, 805, 832, 853, 858, 872, 899, 938, 938, 946, 952, 966, 967, 980, 1011, 1015, 1028, 1029, 1032, 1040, 1076, 1077, 1134, 1158, 1197, 1219, 1245, 1245, 1265, 1284, 1298, 1315, 1327, 1347, 1348, 1363, 1366, 1433, 1436, 1442, 1453, 1461, 1466, 1520, 1547, 1551, 1552, 1566, 1570, 1598, 1610, 1633, 1644, 1651, 1651, 2984, 2984, 3061, 3061, 3152, 3152, 3175, 3178, 3191, 3192, 3204, 3204, 3281, 3282, 3436, 3437, 3521, 3529, 3562, 3563], "q = (0, 0, 1/2)": [17, 28, 29, 33, 70, 71, 94, 103, 107, 113, 114, 132, 133, 140, 141, 156, 180, 184, 192, 192, 201, 209, 216, 221, 241, 242, 245, 250, 252, 284, 300, 301, 326, 340, 352, 377, 384, 400, 413, 417, 424, 439, 460, 480, 504, 510, 533, 541, 547, 566, 567, 592, 616, 617, 645, 661, 681, 685, 686, 713, 723, 725, 737, 756, 802, 807, 816, 824, 846, 855, 856, 879, 896, 931, 931, 935, 956, 967, 978, 979, 1013, 1014, 1027, 1029, 1029, 1039, 1074, 1077, 1137, 1160, 1189, 1217, 1244, 1244, 1276, 1294, 1299, 1311, 1327, 1344, 1348, 1362, 1365, 1437, 1445, 1448, 1453, 1461, 1469, 1530, 1545, 1548, 1561, 1591, 1595, 1597, 1611, 1616, 1617, 1636, 1645, 2983, 2984, 3061, 3061, 3152, 3152, 3174, 3177, 3190, 3191, 3203, 3205, 3281, 3300, 3444, 3455, 3503, 3505, 3556, 3570], "q = (1/2, 0, 0)": [59, 70, 77, 88, 89, 94, 102, 116, 123, 131, 135, 139, 145, 149, 151, 161, 165, 169, 171, 179, 197, 205, 216, 223, 233, 234, 240, 252, 263, 283, 290, 299, 316, 338, 360, 363, 397, 402, 418, 421, 422, 436, 460, 491, 505, 522, 532, 540, 540, 558, 577, 587, 614, 620, 643, 655, 658, 691, 695, 717, 723, 725, 737, 751, 800, 810, 827, 828, 837, 850, 854, 874, 907, 930, 930, 940, 952, 965, 974, 981, 1000, 1016, 1029, 1029, 1031, 1040, 1076, 1077, 1130, 1155, 1199, 1215, 1244, 1245, 1271, 1289, 1299, 1315, 1326, 1352, 1352, 1361, 1364, 1435, 1435, 1442, 1455, 1462, 1466, 1521, 1548, 1560, 1565, 1574, 1587, 1597, 1609, 1627, 1634, 1637, 1648, 2983, 2984, 3061, 3061, 3152, 3152, 3174, 3178, 3189, 3193, 3203, 3204, 3272, 3284, 3436, 3438, 3518, 3519, 3560, 3593], "q = (1/2, 0, 1/2)": [63, 68, 80, 83, 88, 105, 107, 119, 126, 128, 131, 141, 143, 146, 150, 152, 161, 166, 175, 182, 199, 206, 214, 228, 230, 230, 234, 244, 271, 290, 294, 301, 317, 346, 350, 355, 397, 406, 414, 418, 427, 436, 460, 493, 504, 521, 532, 536, 544, 556, 578, 589, 615, 618, 644, 656, 659, 683, 702, 712, 725, 730, 737, 748, 800, 810, 828, 828, 836, 850, 855, 873, 907, 930, 930, 940, 952, 965, 974, 981, 1000, 1016, 1028, 1029, 1031, 1040, 1076, 1078, 1130, 1155, 1199, 1215, 1244, 1245, 1272, 1288, 1299, 1314, 1326, 1352, 1353, 1362, 1364, 1434, 1436, 1442, 1455, 1463, 1466, 1521, 1552, 1554, 1567, 1574, 1587, 1597, 1609, 1628, 1633, 1637, 1649, 2983, 2984, 3061, 3061, 3152, 3152, 3174, 3177, 3189, 3193, 3204, 3204, 3272, 3285, 3436, 3438, 3518, 3519, 3560, 3593]}, "dispersion_cm-1": {"(ζ, 0, 0)": {"ζ = 0": [0, 0, 0, 44, 60, 68, 84, 108, 110, 114, 129, 132, 135, 143, 145, 168, 168, "…", 3445, 3503, 3515, 3556, 3586], "ζ = 1/4*": [45, 53, 55, 62, 79, 95, 105, 113, 115, 120, 124, 132, 135, 141, 152, "…", 3442, 3510, 3518, 3558, 3592], "ζ = 1/2": [59, 70, 77, 88, 89, 94, 102, 116, 123, 131, 135, 139, 145, 149, 151, "…", 3438, 3518, 3519, 3560, 3593]}, "(0, ζ, 0)": {"ζ = 0": [0, 0, 0, 44, 60, 68, 84, 108, 110, 114, 129, 132, 135, 142, 145, 168, 168, "…", 3445, 3503, 3527, 3556, 3572], "ζ = 1/4*": [24, 30, 43, 57, 59, 79, 88, 94, 105, 109, 119, 127, 138, 146, 155, "…", 3441, 3513, 3530, 3557, 3569], "ζ = 1/2": [-27, 43, 46, 66, 75, 76, 88, 90, 99, 113, 116, 126, 137, 152, 162, "…", 3437, 3521, 3530, 3562, 3563]}, "(0, 0, ζ)": {"ζ = 0": [0, 0, 0, 44, 60, 68, 84, 108, 110, 114, 129, 132, 133, 143, 145, 167, 168, "…", 3456, 3503, 3505, 3556, 3571], "ζ = 1/4*": [10, 15, 32, 38, 58, 66, 98, 106, 109, 113, 118, 131, 134, 140, 144, "…", 3456, 3503, 3505, 3556, 3571], "ζ = 1/2": [17, 28, 29, 33, 70, 71, 94, 103, 107, 113, 114, 132, 133, 140, 141, "…", 3455, 3503, 3505, 3556, 3570]}}, "density_of_states": {"bin_width_cm-1": 200, "percent_of_modes": [15, 11, 10, 10, 11, 8, 9, 9, 4, 0, 0, 0, 0, 0, 1, 6, 3, 4], "percent_imaginary": 0.2}, "mean_frequency_cm-1": null, "zero_point_energy_meV_per_atom": null, "vibrational_entropy_J_per_K_mol_atoms": null, "isochoric_heat_capacity_J_per_K_mol_atoms": null}, "ground_state": {"method": "r²SCAN+rVV10", "program": "our DFT code", "energy_above_hull_meV_per_atom": 157, "magnetic_order": "ferromagnetic", "kind_of_order_is_decided_in_this_method": false}, "notes_on_the_results": {"notes": ["There are imaginary modes at 4 of the 8 wavevectors that were calculated. The lowest calculated mode is 42i cm⁻¹ at q = (1/2, 1/2, 1/2). It has 75% of its kinetic energy on C and 23% on H. H moves furthest. So the crystal would distort at 0 K, unless zero-point motion prevents it. Heat can make such a structure stable, which harmonic phonons can't show.", "The sums over the modes don't count as values, since they need every mode to be real. With every imaginary mode, which is 0.2% of all, taken as a real one of the same size, the sums over the zone give a mean frequency of 1116 cm⁻¹, a zero-point energy of 207.5 meV per atom, and at 298 K an entropy of 10.0 and a heat capacity of 9.9 J/(K·mol of atoms). The lowest gap in the spectrum runs from 330 to 338 cm⁻¹.", "The forces are those of its calculated ferromagnetic order at 0 K.", "The remaining notes are on the crystal's structure and ground state.", "Its volume ends 6% smaller than in the measured structure from which it began. The calculation leaves out thermal and zero-point expansion.", "The magnetic order is undecided, since the lowest states are too close to rank with confidence.", "The gap depends on the order: in r²SCAN+rVV10 and on the same k-points, another state, with opposed spins and no net moment, has a gap that is 0.06 eV wider."]}, "run_times": {"this_property": ["Our DFT code, r²SCAN+rVV10 single point, 649 runs (spin-polarised): from 80 s (47 atoms, 96 k-points) to 11 min (94 atoms, 48 k-points) on 16 vCPUs, summing to 47 h.", "Our DFT code, PBEsol+U single point, 2 runs (47 atoms, 24 k-points, spin-polarised): 18 to 20 s each on 16 vCPUs (Intel Xeon).", "Our DFT code, PBEsol+U search for the lowest filling of the orbitals (47 atoms, 9 k-points, spin-polarised, light settings): 5.7 min on 4 vCPUs (Intel Xeon).", "Our DFT code, PBEsol+U relaxation, 3 runs (47 atoms, spin-polarised): from 35 s (24 k-points, 2 steps) to 1.9 min (24 k-points, 19 steps) on 16 vCPUs (Intel Xeon), summing to 3.8 min.", "Our DFT code, PBEsol+U single point with band energies, 2 runs (47 atoms, 96 k-points, spin-polarised): 47 s (bands at 45 k-points) and 70 s (bands at 101 k-points) on 16 vCPUs (Intel Xeon).", "Our DFT code, PBEsol+U DFPT permittivity and Born charges with their ground state (47 atoms, 40 k-points, further k-points of its own for the field's response, spin-polarised): 8.3 min on 16 vCPUs (Intel Xeon).", "phonopy, phonon spectrum and thermal properties from given force constants (47 atoms): 95 s on 4 vCPUs (Intel Xeon).", "phonopy, phonon density of states from given force constants (47 atoms): 16 s on 4 vCPUs (Intel Xeon).", "phonopy, phonon dispersion from given force constants (47 atoms): 3 s on 4 vCPUs (Intel Xeon).", "Together these used 757 vCPU-hours."]}}